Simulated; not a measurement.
{"formula": "Au3GaSb", "space_group": "P2_1/m", "property": "Mössbauer parameters", "of": {"nucleus": "197Au"}, "method": {"name": "r²SCAN", "program": "dft", "known_error": "Those of linear gold(I) were 11 to 38% too small, and those of square-planar gold(III) up to 1.9 mm/s off, most of all where the measured one is near zero."}, "notes": ["Spin–orbit coupling is left out, which can move the gradients at and beside Au and Sb. In our tests it moved some heavy elements' by next to nothing, and Bi's in Bi₂Se₃ by over half.", "Where the asymmetry is near 1, the signs and Vzz's axis say little.", "The line was fitted to shifts from −1.47 to +2.45 mm/s, so one outside that range may be further off."], "caution": "The crystal's structure or ground state is in some doubt; see the notes after the results.", "structure": {"cell": {"a": 4.068, "b": 4.406, "c": 13.236, "beta": 102.17}, "sites": [["Au", "2e", 0.0781, 0.25, 0.444], ["Au", "2e", 0.3579, 0.25, 0.9466], ["Au", "2e", 0.458, 0.25, 0.2938], ["Ga", "2e", 0.5975, 0.25, 0.597], ["Sb", "2e", 0.8473, 0.25, 0.1572]], "relaxed_in": "r²SCAN", "starting_structure": "a calculated one from the Alexandria database"}, "values": {"sites": {"Au1": {"isomer_shift_mm_per_s": null, "quadrupole_splitting_mm_per_s": 1.0, "Vzz_1e21_V_per_m2": 9.1, "asymmetry": 0.45, "Vzz_axis": "along its bonds to Au and Ga"}, "Au2": {"isomer_shift_mm_per_s": null, "quadrupole_splitting_mm_per_s": 3.97, "Vzz_1e21_V_per_m2": 33.3, "asymmetry": 0.88, "Vzz_axis": "at 86° to its shortest bond (to Sb)"}, "Au3": {"isomer_shift_mm_per_s": null, "quadrupole_splitting_mm_per_s": -2.01, "Vzz_1e21_V_per_m2": -17.0, "asymmetry": 0.84, "Vzz_axis": "along its bonds to Au and Sb"}}}, "ground_state": {"method": "r²SCAN", "program": "dft", "energy_above_hull_meV_per_atom": 79, "magnetic_order": "none"}, "notes_on_the_results": {"notes": ["The parameters are for atoms at rest. Velocities are for the γ ray of 77.3 keV. The splitting has the sign of eQVzz, for the ground level's tabulated quadrupole moment Q of +547 mb (Stone, IAEA, INDC(NDS)-0833, 2021). A site's number counts its element's sites in the structure's order.", "At Au1 the isomer shift comes out as +2.92 mm/s.", "At Au2 the isomer shift comes out as +2.82 mm/s.", "At Au3 the isomer shift comes out as +3.28 mm/s.", "By Löwdin's projections in the DFT code, Au1's d orbitals hold 9.63 electrons, and dxy + dx²−y² − (dxz + dyz)/2 − dz² is +0.01, with z along the axis of Vzz; Au2's d orbitals hold 9.69 electrons, and dxy + dx²−y² − (dxz + dyz)/2 − dz² is −0.17, with z along the axis of Vzz; Au3's d orbitals hold 9.63 electrons, and dxy + dx²−y² − (dxz + dyz)/2 − dz² is +0.06, with z along the axis of Vzz. These counts move charge from anions to cations, so they compare only between sites with like neighbours, and to about 0.03 electron. A positive imbalance makes Vzz more positive, but uneven p orbitals, which aren't counted, often outweigh it.", "The isomer shift is against a source in Pt, from the density at the nucleus by a straight line that is fitted to the measured shifts of 12 sites. It misses those by nearly a fifth of their range, so the shift isn't given as a value.", "The remaining notes are on the crystal's structure and ground state.", "The crystal's relaxation moved far from the starting structure.", "Started from a learned potential's guess instead, DFT relaxes the crystal into another form, with space group P2_1/m and 21.14 Å³ per atom, which is 7 meV per atom lower, and which the energy above the hull doesn't count."]}, "run_times": {"this_property": ["r²SCAN single point with electric field gradients (10 atoms, 1,760 k-points): 86 s on 16 vCPUs (Intel Xeon).", "r²SCAN single point with electric field gradients on a coarser k-mesh as a check (10 atoms, 832 k-points): 49 s on 16 vCPUs (Intel Xeon).", "r²SCAN single point (10 atoms, 384 k-points): 19 s on 16 vCPUs (Intel Xeon).", "Together these used 41 vCPU-minutes."]}}